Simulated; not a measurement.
{"formula": "URu3B2", "space_group": "P6/mmm", "property": "orbital make-up of the electronic states", "method": {"name": "r²SCAN, with Löwdin's projections of the states", "program": "our DFT code", "known_error": "In our tests on 61 crystals, our DFT code and VASP agreed within 0.05 eV on a centre and 1 point on a share nine times in ten, but another choice of orbitals often changes a share by 10 to 60% of itself, and typically moves a centre by 0.1 eV, or by 0.3 for an early metal's d and 0.7 for a metal's p."}, "notes": ["Our DFT code projects the states on free atoms' orbitals, made orthogonal by Löwdin's method, and our own script averages over energy, so counts and shares are approximate.", "A shell's centre is the mean energy of the middle 80% of its filled states, over all its element's atoms, and its marks are the means around their 10% and 90% points. Its count includes its share of the bonds, so a formally empty shell has one too.", "Energies are from the Fermi level, and states are counted down to −12 eV, or −17 for U 6d and B 2p. A shell may have gaps between its marks, so its centre is a mean and needn't be a level. Weight in a distant band can pull a mark far out, and the centre too.", "In reality the 5f states of U are much changed by spin–orbit coupling and by correlation, which are left out, so their figures are only a rough guide.", "Densities of states are of both spins, and are converged to about 5%, except beside narrow peaks and in dips. Those at the Fermi level are averaged over about 0.1 eV, so beside a steep edge they take in its tail.", "The rest of the states lies in shells that aren't named, such as most elements' outer s, or in no orbital, as between the atoms. Most metals' empty p shells aren't projected on, so their neighbours' counts and shares take in part of that weight.", "The d shell of U is wide enough to take in part of the neighbours' states, so its weight in the filled states and at the Fermi level can be too high.", "The remaining notes are on the crystal's structure and ground state.", "A partly filled 5f shell has several states in r²SCAN, and a calculation can end in one that is up to 0.1 eV per atom above the lowest, with another gap and another ranking of the magnetic orders. In our tests, r²SCAN's volumes for metals with moments on uranium ran from 4% too small to 7% too large.", "DFT can miss strong correlation in the 5f bands of uranium, so the real states at the Fermi level may be quite different.", "r²SCAN can give a metal moments that are too large, or that the real one lacks, and can choose the wrong order."], "caution": "The crystal's structure or ground state is in some doubt; see the notes after the results.", "values": {"filled_shells": {"U 6d": {"electrons_per_atom": 2.7, "centre_eV": -2.84, "lower_mark_eV": -6.5, "upper_mark_eV": -0.7}, "U 5f": {"electrons_per_atom": 2.8, "centre_eV": -1.25, "lower_mark_eV": -3.0, "upper_mark_eV": -0.3}, "Ru 4d": {"electrons_per_atom": 7.1, "centre_eV": -2.97, "lower_mark_eV": -6.1, "upper_mark_eV": -0.9}, "B 2p": {"electrons_per_atom": 2.3, "centre_eV": -4.07, "lower_mark_eV": -6.2, "upper_mark_eV": -1.3}}, "states_at_the_fermi_level_per_eV_per_atom": 0.54, "mean_states_per_eV_per_atom_in_ranges_from_the_fermi_level": {"−1.5 to 0 eV": 0.98, "−0.3 to 0 eV": 0.43, "0 to 0.3 eV": 0.68, "0 to 1.5 eV": 1.1}, "shares_at_the_fermi_level_percent": {"U 5f": 54, "Ru 4d": 26, "U 6d": 8, "B 2p": 6, "the rest": 5}, "states_at_the_fermi_level_per_eV_per_atom_of_its_element": {"U 6d": 0.27, "U 5f": 1.75, "Ru 4d": 0.28, "B 2p": 0.1}}, "structure": {"cell": {"a": 5.472, "c": 2.982}, "sites": [["U", "1a", 0, 0, 0], ["Ru", "3g", 0.5, 0, 0.5], ["B", "2c", "1/3", "2/3", 0]], "relaxed_in": "r²SCAN", "starting_structure": "a calculated one from the Materials Project"}, "ground_state": {"method": "r²SCAN", "program": "our DFT code", "energy_above_hull_meV_per_atom": 0, "magnetic_order": "ferromagnetic"}, "notes_on_the_results": {"notes": ["Within 1.5 eV of the Fermi level the density of states, per eV and atom and averaged over about 0.1 eV, is highest (1.75) at the upper end of that range. Within 1.5 eV of the Fermi level it is lowest (0.40) at −0.15 eV.", "The remaining notes are on the crystal's structure and ground state.", "The ground state's moments on uranium are the spins alone, without the orbital moments that spin–orbit coupling brings. The real moments on uranium, and their order, may be quite different, and in many such metals they vanish.", "Spin–orbit coupling takes the ground state's density of states at the Fermi level from 0.54 to 0.43 per eV per atom."]}, "run_times": {"this_property": ["Our DFT code, r²SCAN single point with density of states (6 atoms, 768 k-points, 4,312-point k-mesh for the density of states, spin-polarised): 22 s on 16 vCPUs (AMD EPYC)."]}}